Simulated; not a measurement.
{"formula": "HfTaPt4", "space_group": "C2/m", "property": "Bader charges", "method": {"name": "r²SCAN, with Bader's analysis of the density", "program": "our DFT code", "known_error": "In our tests on over 100 crystals, our DFT code's and VASP's mean charges of an element differed by 0.01 e in the median, and by about 0.3 e at most, in perchlorates, where our DFT code's match a calculation with all the electrons."}, "notes": ["A Bader charge is not an oxidation state: in a salt it's usually smaller, and in an alloy it also counts how the atoms share the space.", "Our own script averages the atoms' charges, and gives any maximum of the density on a bond between two like atoms of a non-metal or metalloid to those atoms.", "Electrons between the atoms, as in an electride, count as an atom's unless the density has a maximum there.", "The values leave out spin–orbit coupling."], "values": {"mean_charges_e": {"Hf": 1.96, "Ta": 1.82, "Pt": -0.94}, "mean_basin_volumes_Å3": {"Hf": 11.8, "Ta": 12.0, "Pt": 19.0}}, "structure": {"cell": {"a": 9.216, "b": 3.416, "c": 6.831, "beta": 111.7}, "sites": [["Hf", "2a", 0, 0, 0], ["Ta", "2c", 0, 0, 0.5], ["Pt", "4i", 0.3383, 0, 0.179], ["Pt", "4i", 0.3415, 0, 0.6619]], "relaxed_in": "r²SCAN", "starting_structure": "a calculated one from the Alexandria database"}, "ground_state": {"method": "r²SCAN", "program": "our DFT code", "energy_above_hull_meV_per_atom": 16, "magnetic_order": "none"}, "run_times": {"this_property": ["Our DFT code, r²SCAN single point with Bader charges (6 atoms, 972 k-points): 48 s on 4 vCPUs (AMD EPYC)."]}}